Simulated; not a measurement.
{"formula": "AgPt(SO4)2", "space_group": "C2/m", "property": "phonon spectrum", "method": {"name": "harmonic phonons by finite displacements in r²SCAN", "program": "Our DFT code for the forces and phonopy 4.13 for the interpolation, with our own scripts for the force constants and sums", "known_error": "In our tests of r²SCAN, 11 of 136 crystals with a measured structure had an imaginary mode, and in 7 crystals whose lowest mode was at 20i to 73i cm⁻¹, VASP's lay within 9 cm⁻¹ of it."}, "notes": ["The force constants are from frozen waves at 6 distinct wavevectors, on a superlattice that is at least 9 Å across. 2 further waves were calculated apart, and the interpolation doesn't use them.", "The LO–TO splitting is from Born charges and ε∞ found by perturbation theory in our DFT code with PBEsol+U, on the crystal as relaxed in PBEsol+U, with a U of 2.5 eV on Pt, so the longitudinal modes and the highest frequency are less sure than the rest.", "The dispersion's lines are in the reciprocal axes of the conventional cell, and run from Γ up to the wave that doubles the primitive cell. A point with * is interpolated, which is least sure for the lowest branches, and can make a real mode imaginary. At ζ = 0 the longitudinal modes have their shift for that direction. On a superlattice under 10 Å across, a low mode with * can be off by half or more, as one was in our test of HfVGe. Here the interpolation may well make the lowest modes too soft.", "Wavevectors q are in the reciprocal axes of the conventional cell.", "The values leave out spin–orbit coupling.", "The remaining notes are on the crystal's structure and ground state.", "The magnetic orders were compared without spin–orbit coupling, which is strong on Pt, and can change which is lowest.", "r²SCAN can choose the wrong magnetic order, or give one to a crystal that really has none."], "caution": "Some of these results are doubtful; see the notes after them.", "structure": {"cell": {"a": 8.401, "b": 5.118, "c": 7.344, "beta": 92.7}, "sites": [["Ag", "2a", 0, 0, 0], ["Pt", "2c", 0, 0, 0.5], ["S", "4i", 0.3643, 0, 0.2839], ["O", "4i", 0.2816, 0, 0.1075], ["O", "4i", 0.2702, 0, 0.4447], ["O", "8j", 0.0253, 0.2611, 0.7091]], "relaxed_in": "r²SCAN", "starting_structure": "a calculated one, made by putting other elements into a structure from the Materials Project or the Crystallography Open Database and relaxing it with the learned potential PET-OMat"}, "values": {"has_imaginary_modes": null, "highest_frequency_cm-1": 1298, "optical_frequencies_at_gamma_cm-1": [46, 67, 67, 88, 112, 119, 148, 159, 188, 202, 210, 275, 285, 293, 339, 394, 410, 507, 528, 560, 565, 568, 584, 661, 681, 846, 884, 889, 921, 1092, 1118, 1240, 1298], "frequencies_at_zone_boundary_cm-1": {"q = (0, 0, 1/2)": [11, 23, 42, 48, 65, 66, 108, 112, 132, 132, 160, 189, 192, 211, 279, 285, 294, 344, 399, 406, 510, 526, 561, 566, 567, 582, 661, 689, 844, 886, 898, 920, 1092, 1118, 1284, 1296], "q = (1, 0, 1/2)": [30, 56, 64, 69, 83, 94, 118, 119, 134, 134, 136, 192, 195, 252, 256, 264, 298, 324, 396, 404, 499, 533, 563, 569, 571, 585, 661, 692, 849, 891, 901, 926, 1119, 1146, 1252, 1276], "q = (1, 0, 0)": [36, 38, 50, 70, 72, 106, 116, 124, 127, 134, 159, 187, 199, 237, 255, 262, 302, 330, 398, 402, 496, 535, 565, 567, 570, 588, 664, 690, 852, 889, 907, 923, 1123, 1146, 1254, 1272], "q = (1/2, 1/2, 1/2)": [47, 55, 60, 89, 94, 107, 111, 135, 145, 148, 183, 205, 220, 236, 265, 280, 281, 292, 392, 392, 519, 545, 551, 569, 576, 593, 656, 673, 863, 894, 901, 976, 1097, 1126, 1260, 1272], "q = (1/2, 1/2, 0)": [49, 51, 63, 86, 92, 108, 115, 122, 146, 154, 182, 206, 218, 241, 259, 279, 283, 295, 391, 393, 518, 546, 552, 569, 579, 589, 653, 677, 863, 892, 901, 988, 1096, 1133, 1261, 1267]}, "dispersion_cm-1": {"(ζ, 0, 0)": {"ζ = 0": [0, 0, 0, 46, 67, 68, 88, 114, 119, 152, 159, 188, 202, 226, 275, 285, 293, 339, 394, 413, 507, 528, 563, 565, 568, 584, 661, 683, 846, 884, 912, 921, 1119, 1141, 1241, 1298], "ζ = 1/2": [24, 30, 49, 58, 66, 82, 106, 116, 127, 139, 166, 174, 217, 228, 264, 276, 296, 333, 397, 407, 501, 532, 563, 566, 571, 586, 663, 687, 849, 886, 910, 923, 1119, 1152, 1247, 1285], "ζ = 1": [36, 38, 50, 70, 72, 106, 116, 124, 127, 134, 159, 187, 199, 237, 255, 262, 302, 330, 398, 402, 496, 535, 565, 567, 570, 588, 664, 690, 852, 889, 907, 923, 1123, 1146, 1254, 1272]}, "(0, ζ, 0)": {"ζ = 0": [0, 0, 0, 55, 67, 67, 88, 112, 122, 148, 159, 191, 202, 210, 285, 293, 296, 339, 394, 410, 507, 534, 560, 565, 568, 588, 661, 681, 884, 889, 921, 990, 1092, 1119, 1240, 1298], "ζ = 1/2*": [34, 42, 53, 63, 83, 110, 135, 141, 143, 154, 181, 199, 225, 234, 271, 273, 284, 292, 392, 393, 518, 544, 554, 567, 576, 592, 658, 673, 863, 889, 905, 1003, 1103, 1117, 1257, 1270], "ζ = 1": [36, 38, 50, 70, 72, 106, 116, 124, 127, 134, 159, 187, 199, 237, 255, 262, 302, 330, 398, 402, 496, 535, 565, 567, 570, 588, 664, 690, 852, 889, 907, 923, 1123, 1146, 1254, 1272]}, "(0, 0, ζ)": {"ζ = 0": [0, 0, 0, 46, 67, 67, 88, 119, 122, 148, 159, 188, 202, 210, 275, 285, 293, 343, 394, 410, 507, 528, 560, 565, 568, 584, 661, 688, 846, 884, 897, 921, 1092, 1119, 1271, 1298], "ζ = 1/4*": [14, 26, 30, 43, 57, 70, 98, 119, 125, 140, 160, 187, 199, 210, 276, 286, 293, 344, 396, 409, 509, 527, 561, 566, 568, 583, 661, 688, 845, 885, 897, 921, 1092, 1118, 1277, 1298], "ζ = 1/2": [11, 23, 42, 48, 65, 66, 108, 112, 132, 132, 160, 189, 192, 211, 279, 285, 294, 344, 399, 406, 510, 526, 561, 566, 567, 582, 661, 689, 844, 886, 898, 920, 1092, 1118, 1284, 1296]}}, "density_of_states": {"bin_width_cm-1": 100, "percent_of_modes": [15, 18, 14, 6, 1, 17, 6, 0, 6, 5, 1, 5, 6], "percent_imaginary": 0.7}, "mean_frequency_cm-1": null, "zero_point_energy_meV_per_atom": null, "vibrational_entropy_J_per_K_mol_atoms": null, "isochoric_heat_capacity_J_per_K_mol_atoms": null}, "ground_state": {"method": "r²SCAN", "program": "our DFT code", "energy_above_hull_meV_per_atom": 22, "magnetic_order": "antiferromagnetic"}, "notes_on_the_results": {"notes": ["It isn't settled whether any mode is imaginary. Although no mode is imaginary at the wavevectors that were calculated, the interpolation makes 0.7% of the modes between them imaginary, down to 52i cm⁻¹. Calculated directly at q = (1/2, 0, 0), where it gave 49i, the lowest mode is 24 cm⁻¹. At its other dips, calculated directly, the lowest mode is 23 cm⁻¹ at q = (1/2, 0, −1/2) and 52 cm⁻¹ at q = (0, 1/2, 1/2).", "The optical frequencies at Γ are without the shift of the longitudinal modes, which takes none above the highest.", "The zone's boundary is listed only where a wave doubles the cell. The softest mode there has 58% of its kinetic energy on Ag and 42% on O.", "The sums over the modes don't count as values, since they need every mode to be real, which is in doubt. With every imaginary mode, which is 0.7% of all, taken as a real one of the same size, the sums over the zone give a mean frequency of 464 cm⁻¹, a zero-point energy of 86.3 meV per atom, and at 298 K an entropy of 21.1 and a heat capacity of 16.7 J/(K·mol of atoms). The lowest gap in the spectrum runs from 344 to 391 cm⁻¹.", "The forces are those of its calculated antiferromagnetic order at 0 K.", "The remaining notes are on the crystal's structure and ground state.", "Without a U, the gap in r²SCAN of a compound with moments on an open d shell can be several times too narrow."]}, "run_times": {"this_property": ["Our DFT code, r²SCAN single point, 134 runs (spin-polarised): from 19 s (24 atoms, 80 k-points) to 3.0 min (96 atoms, 24 k-points) on 16 vCPUs (AMD EPYC), summing to 2.9 h.", "Our DFT code, PBEsol+U single point, 4 runs (24 atoms, spin-polarised): from 13 s (24 k-points, light settings) to 21 s (36 k-points) on 4 vCPUs (AMD EPYC), summing to 69 s.", "Our DFT code, PBEsol+U single point, 2 runs (24 atoms, spin-polarised): 15 s (120 k-points) and 24 s (192 k-points) on 16 vCPUs (AMD EPYC).", "Our DFT code, PBEsol+U search for the lowest filling of the orbitals, 2 runs (24 atoms, 9 k-points, spin-polarised, light settings): 6 s each on 4 vCPUs (AMD EPYC).", "Our DFT code, PBEsol+U relaxation, 2 runs (24 atoms, spin-polarised): 13 s (60 k-points, 2 steps) and 21 s (36 k-points, 9 steps) on 16 vCPUs (AMD EPYC).", "Our DFT code, PBEsol+U single point with band energies, 3 runs (24 atoms, 120 k-points, spin-polarised): from 18 s (bands at 26 k-points) to 34 s (bands at 114 k-points) on 16 vCPUs (AMD EPYC), summing to 72 s.", "Our DFT code, PBEsol+U DFPT permittivity and Born charges with their ground state (24 atoms, 72 k-points, further k-points of its own for the field's response, spin-polarised): 2.0 min on 16 vCPUs (AMD EPYC).", "phonopy, phonon spectrum and thermal properties from given force constants (12 atoms): 4 s on 4 vCPUs (AMD EPYC).", "phonopy, phonon density of states from given force constants (12 atoms): 2 s on 4 vCPUs (AMD EPYC).", "phonopy, phonon dispersion from given force constants (12 atoms): 1 s on 4 vCPUs (AMD EPYC).", "Together these used 47 vCPU-hours."]}}